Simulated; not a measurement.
{"material": "amorphous In₆₂Sn₂₄W₁₄ oxide", "family": "amorphous oxide semiconductors", "design": {"base": "In", "second": "Sn", "second_percent": 24, "third": "W", "third_percent": 14, "fourth": null, "fourth_percent": 0}, "nominal_atomic_percent": {"In": 21.91, "O": 64.66, "Sn": 8.48, "W": 4.95}, "method": "The learned potential PET-MAD-S 1.6 cooled 6 melts of about 100 atoms (starting temperature 3500 to 4400 K) at 78 to 240 K/ps, with its pressure corrected to DFT's, to 45% of their starting temperature, and then to 300 K in a few ps. r²SCAN+rVV10 then relaxed each glass's atoms and volume at 0 K. Springs kept the hot anions from pairing. So fast a quench leaves more disorder than a real glass has, and the composition may really crystallise or unmix. VASP then calculated the cells in r²SCAN+rVV10 at one k-point, without spin. A cell counts as relaxed if no force is over 0.15 eV/Å. A learned potential proposes how the ions follow a strain or a field, and directions in which it slides are pinned. That can leave one cell's modulus a fifth too high. The moduli are Voigt's averages, an upper bound. Neighbours are counted within 1.32 times the cation's usual distance to its three nearest anions, and their means are over the cations. The mean bond length averages each kind of bond's median. The formation energy is from the elements' crystals and molecules, whose runs had their own cutoff and k-meshes, with no correction. The electrons' responses are plain r²SCAN's. ε∞ is from our DFT code, by perturbation theory on a 3×3×3 mesh, with the cells as VASP had relaxed them. The ions' part of κ is VASP's, with Born charges from a finite field at one k-point. The spectrum is VASP's, of independent electrons on a 3×3×3 mesh, with the empty bands raised by HSE06's shift. Tauc's line is fitted where α is 30,000 to 200,000 per cm, and no gap is given where it ends well below the cells' lowest transitions. The index is at 633 nm, from our DFT code's ε∞, with that spectrum's dispersion.", "check_against_measurements": {"summary": "Against measurements on dense films and bulk glasses of oxides and oxynitrides, this method's mean error, and its root-mean-square error in a change, were: density 1% low and 5% (45 cases); Young's modulus 18% low and 21% (29 cases); index 1% high and 3% (34 cases); dielectric constant κ 3% low and 37% (76 cases); Tauc gap 13% low and 23% (31 cases, and 1 with no value). Over amorphous materials of all sorts, they were 1% high and 2% for 50 bond lengths, and 1% high and 13% for 53 coordination numbers. No formation energy or thermal conductivity was compared. Those cases had ε∞ from VASP's finite field at one k-point, so the index and κ with our DFT code's ε∞ haven't been compared with measurements.", "properties": {"density": {"bar": "met", "least_change_taken_as_resolved": "12%"}, "Young's modulus": {"bar": "missed, with an error in a change of 21% (23% among films), against a bar of 11% and 64% for predicting no change", "least_change_taken_as_resolved": "26%"}, "refractive index": {"bar": "missed, with an error in a change of 4.1% among films, against a bar of 3.5% and 19% for predicting no change", "least_change_taken_as_resolved": "7%"}, "dielectric constant κ": {"bar": "missed, with an error in a change of 37% (45% among films), against a bar of 15% and 90% for predicting no change", "least_change_taken_as_resolved": "57%"}, "mean bond length": {"bar": "missed, with an error in a change of 2.7% among films, against a bar of 2% and 22% for predicting no change", "least_change_taken_as_resolved": "4%"}, "mean coordination number": {"bar": "missed, with an error in a change of 13% (15% among films), against a bar of 10% and 69% for predicting no change", "least_change_taken_as_resolved": "17%"}}}, "density_g_per_cm3": {"mean": 6.918, "standard_error": 0.067, "cells": 6}, "youngs_modulus_gpa": {"mean": 103.382, "standard_error": 3.858, "cells": 6}, "refractive_index": {"mean": 2.16, "standard_error": 0.017, "cells": 4}, "static_dielectric_constant": {"mean": 18.111, "standard_error": 1.319, "cells": 4}, "tauc_gap_ev": {"mean": 3.029, "standard_error": 0.067, "cells": 4}, "mean_coordination": {"mean": 5.751, "standard_error": 0.033, "cells": 6}, "mean_bond_length_angstrom": {"mean": 2.102, "standard_error": 0.001, "cells": 6}, "formation_energy_ev_per_atom": {"mean": -1.87, "standard_error": 0.004, "cells": 6}, "reuss_lower_bound_on_youngs_modulus_gpa": 96.813, "neighbours": {"In": {"O": {"number": 5.879, "median_distance_angstrom": 2.166}}, "O": {"In": {"number": 1.99, "median_distance_angstrom": 2.166}, "Sn": {"number": 0.733, "median_distance_angstrom": 2.057}, "W": {"number": 0.418, "median_distance_angstrom": 1.875}}, "Sn": {"O": {"number": 5.608, "median_distance_angstrom": 2.057}}, "W": {"O": {"number": 5.433, "median_distance_angstrom": 1.875}}}, "spectrum": {"note": "Near and below the gap it includes the defect states that so fast a quench leaves.", "photon_energy_ev": [2.0, 2.5, 3.0, 3.5, 4.0, 4.5, 5.0, 5.5, 6.0], "epsilon_2": [0.0, 0.0, 0.037, 0.296, 0.738, 1.415, 2.411, 3.032, 3.254]}, "notes_on_the_results": {"remarks": ["1 of the 6 melts showed Bragg peaks at first, and ended amorphous only when cooled again, faster.", "HSE06's highest filled and lowest empty levels at Γ, which may be a defect's, lie 2.74, 2.75, 2.89, 2.78 eV apart in the cells. It puts the six levels on each side of the gap 1.07 eV further apart, on average, than r²SCAN does.", "Tauc's line is fitted to the cells' mean r²SCAN spectrum of independent electrons, raised by that much, where α is 30,000 to 200,000 cm⁻¹. α first reaches 10,000 cm⁻¹ at 3.25 eV and 100,000 cm⁻¹ at 4.30 eV.", "The cells' own indices are 2.117, 2.198, 2.170, 2.152, and those cells' mean density is 6.995 g/cm³."]}, "run_times": ["r²SCAN response to a field in our DFT code, 4 runs (99 to 102 atoms): 30 to 40 s each on one H100."]}